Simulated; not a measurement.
{"formula": "Zn2Mo3O8", "space_group": "P6_3mc", "property": "relaxed structure and ground state", "method": {"name": "MS2", "program": "VASP 6.6.1", "in_general": "The crystal is relaxed with density functional theory in VASP, a plane-wave PAW code, using MS2, a meta-GGA functional, with spin. DFT starts from a learned potential's guess (PET-MAD or PET-OMat) where that lies near the starting structure, and from the starting structure too where the guess goes far. A few collinear magnetic orders are tried wherever a moment survives, and the relaxation keeps the starting symmetry unless such an order lowers it. All this is at 0 K, for perfectly ordered crystals, without zero-point energy, spin–orbit coupling, a Hubbard U or long-range dispersion forces. VASP gives the energies, forces and stresses, and our own optimiser moves the atoms and the cell, with the stress corrected for the finite cutoff. In our tests, runs on one structure settled in states up to 0.17 eV per atom apart, and volumes were up to 8% too small."}, "structure": {"cell": {"a": 5.754, "c": 9.918}, "sites": [["Zn", "2b", "1/3", "2/3", 0], ["Zn", "2b", "1/3", "2/3", 0.4328], ["Mo", "6c", 0.1455, 0.8545, 0.6988], ["O", "2a", 0, 0, 0.0568], ["O", "2b", "1/3", "2/3", 0.8046], ["O", "6c", 0.1666, 0.8334, 0.316], ["O", "6c", 0.4884, 0.5116, 0.5837]], "relaxed_in": "MS2", "starting_structure": "a measured one from the Crystallography Open Database", "before_relaxation": {"space_group": "P6_3mc", "cell": {"a": 5.784, "c": 9.9}, "sites": [["Zn", "2b", "1/3", "2/3", 0], ["Zn", "2b", "1/3", "2/3", 0.4353], ["Mo", "6c", 0.146, 0.854, 0.6986], ["O", "2a", 0, 0, 0.0567], ["O", "2b", "1/3", "2/3", 0.8034], ["O", "6c", 0.1672, 0.8328, 0.3152], ["O", "6c", 0.4884, 0.5116, 0.5823]]}}, "values": {"volume_Å3_per_atom": 10.94, "density_g_per_cm3": 6.38, "formation_energy_eV_per_atom": -1.832, "band_gap_eV": 1.92, "least_direct_gap_eV": 1.94, "magnetic_order": "none"}, "measured": ["Measured at an unlisted temperature: a = 5.784 Å and c = 9.900 Å (Abe et al., Journal of Solid State Chemistry, 2009; COD 1563740). The relaxed volume is 0.8% smaller. In the measured cell, the relaxed fractional coordinates put every atom within 0.03 Å of its measured place."], "notes_on_the_results": {"notes": ["Relaxed Zn₂Mo₃O₈: space group P6_3mc, 26 atoms in the primitive cell, 10.94 Å³ per atom, 6.38 g/cm³", "Neighbours: Zn1 has 4 O (1 at 1.94 and 3 at 1.96 Å) [ZnO₄ tetrahedron, angles 103 to 115°]. Zn2 has 6 O (3 at 2.03 and 3 at 2.15 Å) [ZnO₆ octahedron, angles 77 to 96°]. Mo has 6 O at 1.95 to 2.15 Å and 2 Mo at 2.51 Å [MoO₆ octahedron, uneven bonds, angles 79 to 101°]. O1 has 3 Mo at 2.02 Å. O2 has 1 Zn at 1.94 Å and 3 Mo at 2.15 Å. O3 has 2 Mo at 1.95 Å and 1 Zn at 2.03 Å. O4 has 2 Zn at 1.96 and 2.15 Å and 2 Mo at 2.07 Å. The shortest Zn–Mo distance is 3.24 Å and Zn–Zn 3.39 Å.", "Formation energy: −1.832 eV per atom, from hcp Zn (space group P6_3/mmc), bcc Mo (space group Im-3m) and O₂ molecules.", "Magnetism: no moments survive from a start with parallel spins.", "Band gap (MS2): 1.92 eV, indirect, from a point near k = (0.33, 0.19, 0) to M. At their nearest, the two edges' k-points lie 0.23 Å⁻¹ apart. The least direct gap is 1.94 eV, at M. Here k is in the reciprocal axes of the conventional cell."]}, "run_times": {"this_calculation": ["The learned potential PET-MAD, first guess at the structure, which DFT may not use (26 atoms): 13 s on 4 vCPUs (AMD EPYC).", "VASP, MS2 single point (26 atoms, 32 k-points, spin-polarised, light settings): 14 min on 4 vCPUs (AMD EPYC).", "VASP, MS2 single point (26 atoms, 81 k-points): 4.2 min on 16 vCPUs (Intel Xeon).", "The learned potential PET-OMat, finite-difference Hessian to precondition DFT's relaxation (26 atoms): 11 s on 4 vCPUs (AMD EPYC).", "VASP, MS2 relaxation (26 atoms, 32 k-points, 4 steps): 12 min on 16 vCPUs (AMD EPYC).", "VASP, MS2 single point with band energies (26 atoms, 48 k-points, bands at 74 k-points): 19 min on 16 vCPUs (AMD EPYC).", "Together these used 10 vCPU-hours."]}}